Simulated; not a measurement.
{"formula": "Li2W2O7", "space_group": "P-1", "property": "point defect", "of": {"defect": "Cl on O's site", "site": ["O", "2i", 0.0799, 0.7118, 0.8679]}, "method": {"name": "HSE06 supercell at one k-point, with the atoms held where r²SCAN left them after a search in PBEsol, and corrected for its size", "program": "VASP 6.6.1, with our DFT code for the band gap and the permittivities, and pydefect 0.10.1 for the correction"}, "notes": ["Only the nearest neighbours are listed, so longer bonds may be left out.", "In such a compound of W, HSE06's gap may be too wide as well as too narrow, and the levels' depths err with it.", "The remaining notes are on the crystal's structure and ground state.", "In a wide-gap oxide of Ti, V, Nb, Ta, Mo or W, the gap in r²SCAN is typically 0 to 15% below the measured edge of absorption, by our tests."], "caution": "Some of these results are doubtful; see the notes after them.", "structure": {"cell": {"a": 5.06, "b": 7.049, "c": 8.33, "alpha": 69.66, "beta": 77.44, "gamma": 84.82}, "sites": [["Li", "2i", 0.3093, 0.2394, 0.4046], ["Li", "2i", 0.1409, 0.5024, 0.7666], ["W", "2i", 0.1873, 0.9507, 0.8354], ["W", "2i", 0.3017, 0.7466, 0.3221], ["O", "2i", 0.0497, 0.1063, 0.6323], ["O", "2i", 0.0799, 0.7118, 0.8679], ["O", "2i", 0.1801, 0.9144, 0.0749], ["O", "2i", 0.1789, 0.5217, 0.3201], ["O", "2i", 0.3553, 0.6868, 0.5362], ["O", "2i", 0.3529, 0.2522, 0.7999], ["O", "2i", 0.4607, 0.0623, 0.266]], "relaxed_in": "r²SCAN", "starting_structure": "a calculated one from the Materials Project"}, "values": {"host_band_gap_eV": 5.11, "stable_charges": [1, 0], "transition_levels": [{"charges": "+1/0", "above_valence_band_eV": 3.46, "below_conduction_band_eV": 1.65}]}, "ground_state": {"method": "r²SCAN", "program": "our DFT code", "energy_above_hull_meV_per_atom": 0, "magnetic_order": "none"}, "notes_on_the_results": {"notes": ["Charges from +1 to −1 were calculated, in a supercell of 88 atoms whose images lie 9.6 Å apart. There, at one mean-value k-point, away from Γ, VASP relaxed twelve defect structures with PBEsol, and then, with r²SCAN, the best at each charge that the defect held. A relaxation stops, often at its first step in the second functional, once it is predicted to gain under 4 meV more in the first or 8 meV in the second, and that gain is counted. One that runs out of steps may have up to 50 meV left. The size correction (after Kumagai and Oba) uses a static permittivity of 5.9 to 11.6 by axis. Of three sites it is on the one that is lowest at a charge of +1, by 0.23 and 0.39 eV in PBEsol. Its other charges were started only there, and on another site its levels may differ. Of the seven sites that O has, only three were calculated.", "VASP then ran HSE06 on three of the defect's structures and on the perfect cell, with the atoms held. Those are the states that were stable in r²SCAN or might become so, and the hybrid hasn't tested any other charge. The valence-band top is the perfect cell's highest level, moved by r²SCAN's step from its k-point to the true top, and the gap of 5.1 eV is HSE06's by our DFT code. These values leave out spin–orbit coupling, which narrows the ground state's gap by 0.03 eV.", "As the Fermi level rises through the gap, the defect's charge goes from +1 to 0. (+1/0) lies 3.46 eV above the valence-band top and 1.65 eV below the conduction-band bottom. No negative state was found to be stable in the gap (though the crossing (0/−1) lies only 0.02 eV inside the conduction band).", "Counting from the valence-band top, the study from r²SCAN's energies, in the same gap, has (+1/0) at 3.60 eV.", "At a charge of +1, it has 2 Li at 2.29 to 2.63 Å and 1 W at 2.32 Å, where O had 1 W at 1.73 Å and 1 Li at 1.91 Å, and lies 0.4 Å off the site. At a charge of 0, with one unpaired electron and 86% of the atoms' spin on one W, it has 2 Li at 2.24 to 2.58 Å and 1 W at 2.36 Å, where O had 1 W at 1.73 Å and 1 Li at 1.91 Å, and lies 0.4 Å off the site.", "At a charge of −1, HSE06 leaves a force of 0.8 eV/Å, net of any in the perfect cell, on an atom of a localised state that misses being stable by 0.02 eV, so that state might gain up to some tenths of an eV by relaxing.", "At a charge of −1 the extra electrons spread widely from each of the search's usual starting structures that settled in PBEsol, whose conduction band lies too low. A DX centre isn't ruled out.", "The remaining notes are on the crystal's structure and ground state.", "The crystal's relaxation moved far from the starting structure."], "on_the_method": {"known_error": "Twenty donors' levels were 0.13 eV from measured ones on average, but the eight deeper than 0.1 eV were 0.3 off and the worst 1.2."}}, "run_times": {"this_property": ["Our DFT code, r²SCAN single point (22 atoms, 45 k-points): 18 s on 4 vCPUs (AMD EPYC).", "Our DFT code, HSE06 single point with band energies (22 atoms, 24 k-points, bands at 4 k-points): 87 s on 16 vCPUs (AMD EPYC).", "Our DFT code, r²SCAN single point with band energies (22 atoms, 72 k-points, bands at 4 k-points): 10 s on 16 vCPUs (AMD EPYC).", "Our DFT code, r²SCAN DFPT Γ-point phonons, permittivity and Born charges with their ground state (22 atoms, 45 k-points, further k-points of its own for the field's response): 45 s on 16 vCPUs (AMD EPYC).", "pydefect, finite-size charge corrections, 14 runs: 2 to 4 s each on 4 vCPUs (AMD EPYC), summing to 36 s.", "Its runs, timed or not, include those on the perfect crystal, and the semilocal search for the defect's structures."]}}